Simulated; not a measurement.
{"guest": "Pt", "face": "Ru(10-10)", "about": "Pt in place of Ru, from the face inwards. That bears on whether it gathers at the face of a growing film of Ru, or is buried in it.", "method": "Plane-wave PAW DFT in VASP 6.6.1, with its usual datasets at 450 eV. rev-vdW-DF2 made the structures, from the proposals of the learned potential PET-MAD. RPBE, BEEF-vdW and r²SCAN+rVV10 are single points on those, with all lengths scaled to each one's own lattice. The face is an ideal one, in a small cell with no other defect, and energies are electronic unless they say otherwise. The slab is Ru60, 10.0 Å thick with its lowest 18 atoms held, in a cell of 0.69 nm² by 23.7 Å. Its k-mesh is 3×3 for structures and 4×4 shifted for energies, which are extrapolated from a Gaussian smearing of 0.2 eV, and have a dipole correction. The slab's runs have no spin, and each state was tested for a magnet from one start in rev-vdW-DF2. Against rev-vdW-DF2's, lengths are +0.9% in RPBE, +0.8% in BEEF-vdW, -0.3% in r²SCAN+rVV10. The guest is counted from solid Pt, and the atom that it replaces from solid Ru.", "search": "One Ru atom was replaced in each of 4 of its planes. At each site, PET-MAD relaxed 32 starts up to 1.5 Å off the site, and DFT the lowest one or two that stayed within 2.4 Å of it and left the other atoms on theirs. Any structure in which whole planes of the film had slid was set aside, even if lower, since these values are for the unfaulted film. The guest may be lower between the atoms, on top of the face, or where a neighbour has filled the site, none of which is sought here, and nor is any barrier.", "known_errors": ["Our check against measurements, mostly quoted ones, had only lone atoms in pure metals, with no halogen and only two on a lattice site. It added the interstitials' zero-point energies. For the deepest H's energy against the enthalpy of solution in the bulk, in 14 cases (H), rev-vdW-DF2 was off by a mean 0.11 eV (24% of their mean size), and by 21% in the changes between them, which met our mark. The first figure is 42% in RPBE, 52% in BEEF-vdW and 23% in r²SCAN+rVV10. For the face's state against the deepest, beside the enthalpy of segregation, in 15 cases (C, S, Si and H), rev-vdW-DF2 was off by a mean 0.29 eV (23% of their mean size), and by 56% in the changes between them, which missed our mark. The first figure is 25% in RPBE, 25% in BEEF-vdW and 30% in r²SCAN+rVV10. Those on a lattice site were off by 0.70 eV (50%) and 0.75 eV (79%), against measurements that we had marked beforehand as weak.", "In random samples, the differences between a case's states and tops moved by a mean 0.01 eV (1% of their mean size) and at most 0.10 eV, in 174 cases, with two more k-points each way in rev-vdW-DF2. Lone atoms' formation energies then moved by a mean 0.01 eV (1% of their mean size) and at most 0.14 eV, in 171 cases. The Bader charges' grid wasn't tested.", "Our DFT code, a second code with its own datasets, differed on the energies between states and tops by a mean 0.02 eV (1% of their mean size) and at most 0.14 eV, in 122 cases, and in r²SCAN+rVV10 by a mean 0.02 eV (1% of their mean size) and at most 0.15 eV, in 122 cases. It didn't repeat the formation energies.", "On lattice sites, a larger slab moved those differences in rev-vdW-DF2 by a mean 0.11 eV (13% of their mean size) and at most 0.53 eV, in 18 cases, and the formation energies by a mean 0.09 eV (5% of their mean size) and at most 0.59 eV, in 20 cases.", "Between the atoms, a larger slab moved those differences in rev-vdW-DF2 by a mean 0.08 eV (4% of their mean size) and at most 0.37 eV, in 9 cases, and the formation energies by a mean 0.05 eV (4% of their mean size) and at most 0.20 eV, in 9 cases.", "With three times the starts, on the same potential, 1 of 119 states and 1 of 15 tops were new or over 0.05 eV lower."], "sites": [{"site_under_the_outermost_atoms_Å": 0.0, "the_guest_lies": "in the site", "formation_energy_eV": {"rev-vdW-DF2": -0.75, "RPBE": -0.77, "BEEF-vdW": -0.73, "r²SCAN+rVV10": -0.81, "range": "0.08 eV, 10% of their mean size", "signs": "agree"}, "energy_over_that_at_4.6_Å_eV": {"rev-vdW-DF2": -0.69, "RPBE": -0.7, "BEEF-vdW": -0.71, "r²SCAN+rVV10": -0.73, "range": "0.04 eV, 6% of their mean size", "signs": "agree"}, "in_rev-vdW-DF2": {"move_off_the_site_Å": 0.06, "height_over_the_clean_face's_outermost_atoms_Å": 0.06, "nearest_neighbours_Å": {"Ru": [2.66, 2.66, 2.66, 2.66, 2.7, 2.7, 2.72, 2.72]}, "bader_charge_e": -0.49, "largest_move_of_a_film_atom_Å": 0.03, "it_and_its_neighbours_Å": "Pt 0.00 0.00 0.06; Ru 1.37 -2.16 -0.68; Ru 1.37 2.16 -0.68; Ru -1.37 -2.16 -0.68; Ru -1.37 2.16 -0.68; Ru -1.37 0.00 -2.26; Ru 1.37 0.00 -2.26; Ru -2.72 0.00 0.00; Ru 2.72 0.00 0.00"}}, {"site_under_the_outermost_atoms_Å": 0.7, "the_guest_lies": "in the site", "formation_energy_eV": {"rev-vdW-DF2": -0.4, "RPBE": -0.42, "BEEF-vdW": -0.38, "r²SCAN+rVV10": -0.43, "range": "0.05 eV, 12% of their mean size", "signs": "agree"}, "energy_over_that_at_4.6_Å_eV": {"rev-vdW-DF2": -0.34, "RPBE": -0.36, "BEEF-vdW": -0.36, "r²SCAN+rVV10": -0.35, "range": "0.02 eV, 6% of their mean size", "signs": "agree"}, "in_rev-vdW-DF2": {"move_off_the_site_Å": 0.11, "height_over_the_clean_face's_outermost_atoms_Å": -0.57, "nearest_neighbours_Å": {"Ru": [2.65, 2.65, 2.65, 2.65, 2.71, 2.71, 2.73, 2.73, 2.8, 2.8]}, "bader_charge_e": -0.51, "largest_move_of_a_film_atom_Å": 0.06, "it_and_its_neighbours_Å": "Pt 0.00 0.00 -0.57; Ru -1.39 -2.18 0.00; Ru 1.39 -2.18 0.00; Ru -1.39 2.18 0.00; Ru 1.39 2.18 0.00; Ru 0.00 2.15 -2.23; Ru 0.00 -2.15 -2.23; Ru -2.72 0.00 -0.68; Ru 2.72 0.00 -0.68; Ru 1.36 0.00 -3.02; Ru -1.36 0.00 -3.02"}}, {"site_under_the_outermost_atoms_Å": 3.0, "the_guest_lies": "in the site", "formation_energy_eV": {"rev-vdW-DF2": 0.13, "RPBE": 0.12, "BEEF-vdW": 0.17, "r²SCAN+rVV10": 0.13, "range": "0.05 eV, 36% of their mean size", "signs": "agree"}, "energy_over_that_at_4.6_Å_eV": {"rev-vdW-DF2": 0.19, "RPBE": 0.19, "BEEF-vdW": 0.19, "r²SCAN+rVV10": 0.21, "range": "0.02 eV, 10% of their mean size", "signs": "agree"}, "in_rev-vdW-DF2": {"move_off_the_site_Å": 0.01, "height_over_the_clean_face's_outermost_atoms_Å": -3.01, "nearest_neighbours_Å": {"Ru": [2.68, 2.68, 2.68, 2.68, 2.69, 2.69, 2.73, 2.73, 2.73, 2.73, 2.73, 2.73]}, "bader_charge_e": -0.46, "largest_move_of_a_film_atom_Å": 0.04, "it_and_its_neighbours_Å": "Pt 0.00 0.00 -3.01; Ru 1.37 -2.16 -2.22; Ru -1.37 2.16 -2.22; Ru 1.37 2.16 -2.22; Ru -1.37 -2.16 -2.22; Ru 0.00 2.16 -4.60; Ru 0.00 -2.16 -4.60; Ru -1.37 0.00 -0.65; Ru 1.37 0.00 -0.65; Ru -1.36 0.00 -5.38; Ru 1.36 0.00 -5.38; Ru 2.73 0.00 -2.99; Ru -2.73 0.00 -2.99"}}, {"site_under_the_outermost_atoms_Å": 4.6, "the_guest_lies": "in the site", "formation_energy_eV": {"rev-vdW-DF2": -0.06, "RPBE": -0.07, "BEEF-vdW": -0.02, "r²SCAN+rVV10": -0.08, "range": "0.06 eV, of values near zero", "signs": "too near zero to tell"}, "in_rev-vdW-DF2": {"move_off_the_site_Å": 0.0, "height_over_the_clean_face's_outermost_atoms_Å": -4.59, "nearest_neighbours_Å": {"Ru": [2.67, 2.67, 2.67, 2.67, 2.69, 2.69, 2.73, 2.73, 2.74, 2.74, 2.74, 2.74]}, "bader_charge_e": -0.49, "largest_move_of_a_film_atom_Å": 0.03, "it_and_its_neighbours_Å": "Pt 0.00 0.00 -4.59; Ru -1.37 2.16 -5.36; Ru 1.37 2.16 -5.36; Ru 1.37 -2.16 -5.36; Ru -1.37 -2.16 -5.36; Ru 0.00 -2.16 -2.98; Ru 0.00 2.16 -2.98; Ru -2.73 0.00 -4.59; Ru 2.73 0.00 -4.59; Ru -1.36 0.00 -6.96; Ru 1.36 0.00 -6.96; Ru 1.37 0.00 -2.21; Ru -1.37 0.00 -2.21"}}], "run_times": ["rev-vdW-DF2 single points on a crystal at several volumes in VASP, 2 runs (1 to 2 atoms): 353 to 370 s each on 16 vCPUs (AMD EPYC, Intel Xeon).", "RPBE single points on a crystal at several volumes in VASP, 2 runs (1 to 2 atoms): 21 to 45 s each on 16 vCPUs (AMD EPYC).", "BEEF-vdW single points on a crystal at several volumes in VASP, 2 runs (1 to 2 atoms): 384 to 467 s each on 16 vCPUs (AMD EPYC).", "r²SCAN+rVV10 single points on a crystal at several volumes in VASP, 2 runs (1 to 2 atoms): 132 s each on 16 vCPUs (AMD EPYC).", "a search with the learned potential PET-MAD, 5 runs (60 atoms): 47 to 77 s each on 16 vCPUs (AMD EPYC).", "rev-vdW-DF2 relaxation of a slab in VASP, with the learned potential PET-MAD choosing the steps, 6 runs (60 atoms): 1,071 to 1,773 s each on 16 vCPUs (AMD EPYC, Intel Xeon).", "rev-vdW-DF2 single point on a slab in VASP, with Bader's charges by critic2, 5 runs (60 atoms): 963 to 1,452 s each on 16 vCPUs (AMD EPYC).", "RPBE, BEEF-vdW and r²SCAN+rVV10 single points on a slab in VASP, 5 runs (60 atoms): 2,669 to 6,855 s each on 16 vCPUs (AMD EPYC, Intel Xeon).", "rev-vdW-DF2 test for spin in VASP, 5 runs (60 atoms): 1,815 to 3,489 s each on 16 vCPUs (AMD EPYC, Intel Xeon)."]}